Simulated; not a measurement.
{"title": "Ligand's removal by a reducing agent's fragment, on bare Cu(111): first SiMe₃Cl dissociates at its bond to Cl; and in this step the two parts join again and leave", "sort": "ligand's removal by a reducing agent's fragment", "process": "Steps of this sort occur in the reducing step of a metal's deposition. These molecules and this surface are one of many combinations that were calculated for comparison, and need not be a working process.", "equation": "Cl* + SiMe₃* → SiMe₃Cl", "notation": "A star marks what is bound to the surface. Me is methyl.", "surface": "bare Cu(111), carrying the product of SiMe₃Cl → SiMe₃* + Cl*. Its Si atom is bonded to three Cu of the face's own", "molecules": ["SiMe₃Cl, chlorotrimethylsilane"], "series": [{"series": "on several surfaces: first SiMe₃Cl dissociates at its bond to Cl; and in this step the two parts join again and leave", "what_changes": "the surface", "here": "bare Cu(111)"}, {"series": "on bare Cu(111): first SiMe₃L dissociates at its bond to L; and in this step the two parts join again and leave", "what_changes": "the ligand L", "here": "Cl"}, {"series": "on bare Cu(111): first a precursor of Si dissociates at its bond to Cl; and in this step the two parts join again and leave", "what_changes": "the rest of the precursor", "here": "SiMe₃Cl"}], "method": {"slab": "The slab was cut from the bulk crystal, with 4 atomic layers. The lowest 2 are held at the bulk's places. The cell has r²SCAN+rVV10's own lattice constants. For this record DFT relaxed all but the 32 held atoms of the slab's 78 (Cu₆₄SiC₃H₉Cl), in a periodic cell of 10.07 by 10.07 Å at 120° (0.88 nm²) that is 25 Å high.", "dft": "Plane-wave PAW DFT in our DFT code, with a cutoff of 510 eV (around which the plane waves fade out), a 4×4 mesh of k-points shifted from Γ by 0.5 and 0.5 of a step, Gaussian smearing of 0.2 eV and a dipole correction. Each gas is one molecule in a box, at the same cutoff. Structures were converged on r²SCAN+rVV10's own forces, to 0.03 eV/Å unless a doubt says otherwise, by our optimiser, in which a learned potential only chooses the next point. Each energy is then a single point with a search for lower electronic states, magnetic ones included. The values in rev-vdW-DF2 and RPBE are such single points on r²SCAN+rVV10's structures, and not those methods' own minima or saddles. RPBE has no dispersion term, so can put a state that dispersion binds, as it does a large adsorbed molecule, far too high.", "search": "Paths were searched with the potential PET-MAD (PET-MAD-S 1.6, learned from r²SCAN without spin), with D3(BJ) added. From 1 choice of reacting atoms it relaxed 192 poses with the bonds half made, tried to climb from 5 of them to saddles, and drove the bonds from 20 other starts, and found 24 paths, repeats included. A second learned potential made 117 further searches for saddles. 4 of the lowest paths were then tried in DFT. The record gives one that runs downhill from the gas if there is one, and otherwise the lowest, preferring those without side reactions. Each saddle has a negative curvature in DFT, and was followed down on both sides. A lower path, or another reaction altogether, may exist.", "zero_point_terms": "They are harmonic, from the vibrations of 20 atoms at and around the reacting bonds, with all the others held. Each is for r²SCAN+rVV10's own states, and needn't suit a method whose value is between others.", "warnings": "The optimiser's points go through the program's interface for dynamics, which can warn of a trajectory's energy whenever the search jumps to an unrelated structure. A real change of electronic state at a given structure shows against its single point, and is then listed as a doubt."}, "known_errors": ["This sort of step hasn't been checked against measurements. Where 17 of our saddles' energies from the gas were set against experiments, mostly for small molecules on silicon and metals, r²SCAN+rVV10 was off by 0.38 eV on average (70% of their mean size), and too low in 16. On the same structures the error was 0.30 eV (55%) in rev-vdW-DF2, 0.28 eV (51%) in RPBE.", "In 97 random steps of this kind, searched with one potential, a second search with twice the tries found a path more than 0.1 eV lower, or one with no barrier, in 16, where barriers averaged 0.9 eV. Three slower ones hadn't ended, and neither search can find a mechanism that wasn't among its routes.", "On our structures, mostly of non-metals, VASP's single points repeated 133 of r²SCAN+rVV10's barriers to 0.008 eV on average (1% of their mean size), and 159 reaction energies to 0.012 eV (1%). A finer k-mesh moved such values by under 0.01 eV on average (under 1%), and by 0.17 eV at most.", "Energies are electronic ones, extrapolated to no smearing, with no zero-point, thermal or entropy terms and no spin–orbit coupling. They hold for this slab and coverage, and the slab's size wasn't varied for this case."], "reacting_bonds": {"site_and_mechanism": "from neighbouring sites", "bonds_to_form": ["Si65–Cl78"], "bonds_free_to_break_or_stay": ["Si65–Cu53", "Si65–Cu56", "Si65–Cu57", "Cl78–Cu59", "Cl78–Cu60", "Cl78–Cu64"]}, "outcome": "Two saddles were found on the path.", "values": [{"quantity": "barrier", "definition": "The energy of saddle 2 less that of the surface before the step. It's the path's largest rise from a minimum to a later saddle.", "eV": {"r²SCAN+rVV10": 1.44, "rev-vdW-DF2": 1.19, "RPBE": 1.0}, "agreement": "The slab's 2 methods with dispersion span 0.25 eV, or 17% of r²SCAN+rVV10's value.", "zero_point_term_to_add_eV": {"r²SCAN+rVV10": 0.0}}, {"quantity": "reverse barrier", "definition": "The energy of saddle 2 less that of the path's end. It's the largest such rise on the way back from the path's end.", "eV": {"r²SCAN+rVV10": 0.97, "rev-vdW-DF2": 1.01, "RPBE": 1.39}, "agreement": "The slab's 2 methods with dispersion span 0.04 eV, or 4% of r²SCAN+rVV10's value.", "zero_point_term_to_add_eV": {"r²SCAN+rVV10": -0.02}}, {"quantity": "reaction energy", "definition": "The energy of the products apart less that of the surface before the step. It's negative where the step releases energy. The surface after was relaxed from this path's end, and may not be in its lowest form.", "eV": {"r²SCAN+rVV10": 1.04, "rev-vdW-DF2": 0.59, "RPBE": -0.79}, "agreement": "The slab's 2 methods with dispersion agree on the sign, and span 0.45 eV, or 43% of r²SCAN+rVV10's value. RPBE, without dispersion, has the opposite sign to r²SCAN+rVV10.", "zero_point_term_to_add_eV": {"r²SCAN+rVV10": 0.01}}, {"quantity": "reaction energy before anything leaves", "definition": "The energy of the path's end less that of the surface before the step.", "eV": {"r²SCAN+rVV10": 0.47, "rev-vdW-DF2": 0.17, "RPBE": -0.39}, "agreement": "The slab's 2 methods with dispersion agree on the sign, and span 0.30 eV, or 64% of r²SCAN+rVV10's value. RPBE, without dispersion, has the opposite sign to r²SCAN+rVV10.", "zero_point_term_to_add_eV": {"r²SCAN+rVV10": 0.02}}, {"quantity": "desorption energy of what leaves", "definition": "The energy of the products apart less that of the path's end. It includes the surface's relaxation afterwards, and no barrier to it was searched for.", "eV": {"r²SCAN+rVV10": 0.57, "rev-vdW-DF2": 0.41, "RPBE": -0.39}, "agreement": "The slab's 2 methods with dispersion agree on the sign, and span 0.16 eV, or 28% of r²SCAN+rVV10's value. RPBE, without dispersion, has the opposite sign to r²SCAN+rVV10.", "zero_point_term_to_add_eV": {"r²SCAN+rVV10": 0.0}}], "rate_constants": {"about": "log₁₀ of rates in s⁻¹ over one saddle at one site, by harmonic transition-state theory. Each takes its method's energies, and r²SCAN+rVV10's quantum vibrations of the atoms that the zero-point terms cover, with those under 50 cm⁻¹ raised to that. The spread is that of the methods with dispersion. It isn't the whole error, since tunnelling, other paths, anharmonic motion and the other atoms' entropy are left out. None is given where a barrier is too low for the theory, or from a molecule that the method binds by under 3kT. They haven't been checked against measurements, and aren't rates of growth or etching.", "tables": [{"of": "From the surface before the step over saddle 2.", "rates": [{"celsius": 100, "log10_per_second": {"r²SCAN+rVV10": -6.5, "rev-vdW-DF2": -3.1, "RPBE": -0.6}, "spread_in_decades": 3.4}, {"celsius": 200, "log10_per_second": {"r²SCAN+rVV10": -2.4, "rev-vdW-DF2": 0.3, "RPBE": 2.3}, "spread_in_decades": 2.7}, {"celsius": 300, "log10_per_second": {"r²SCAN+rVV10": 0.3, "rev-vdW-DF2": 2.5, "RPBE": 4.1}, "spread_in_decades": 2.2}, {"celsius": 400, "log10_per_second": {"r²SCAN+rVV10": 2.2, "rev-vdW-DF2": 4.1, "RPBE": 5.5}, "spread_in_decades": 1.9}]}, {"of": "Backwards from the path's end over saddle 2. The molecule can desorb instead, so this doesn't rank gases by how readily they react.", "rates": [{"celsius": 100, "log10_per_second": {"r²SCAN+rVV10": -0.6, "rev-vdW-DF2": -1.2, "RPBE": null}, "spread_in_decades": 0.6}, {"celsius": 200, "log10_per_second": {"r²SCAN+rVV10": 2.2, "rev-vdW-DF2": 1.7, "RPBE": null}, "spread_in_decades": 0.5}, {"celsius": 300, "log10_per_second": {"r²SCAN+rVV10": 4.0, "rev-vdW-DF2": 3.5, "RPBE": null}, "spread_in_decades": 0.5}, {"celsius": 400, "log10_per_second": {"r²SCAN+rVV10": 5.2, "rev-vdW-DF2": 4.9, "RPBE": null}, "spread_in_decades": 0.3}]}]}, "notes": ["A separate search over sites and conformers found no product of this equation alone that lies more than 0.05 eV below this path's."], "states": {"about": "All of these are r²SCAN+rVV10's, unless a key names another method. An atom's number is its place in the cell, and a bonded neighbour is any atom within about 1.3 times the sum of the covalent radii, which at a saddle can be a mere contact. Energies count from the surface before the step, with any arriving gas far away. An imaginary wavenumber is from DFT's curvature along a direction that the optimiser's model gave, so its size is a lower limit. Where a molecule has no bound empty level, its LUMO is a state of its box. A d band's centre is taken from 10 eV below the Fermi level to 5 eV above. The dipole is the whole cell's, and is positive where its positive end is on top.", "in_order": [{"state": "the surface before the step", "is": "a minimum", "energy_eV": 0.0, "lengths_Å": {"Si65–Cl78": 4.39, "Si65–Cu53": 2.58, "Si65–Cu56": 2.59, "Si65–Cu57": 2.59, "Cl78–Cu59": 2.38, "Cl78–Cu60": 2.38, "Cl78–Cu64": 2.37}, "bonded_neighbours_Å": {"Cu53": "9 Cu at 2.47 to 2.55, Si65 2.58", "Cu56": "9 Cu at 2.47 to 2.56, Si65 2.59", "Cu57": "9 Cu at 2.47 to 2.56, Si65 2.59", "Cu59": "Cl78 2.38, 9 Cu at 2.48 to 2.61", "Cu60": "Cl78 2.38, 9 Cu at 2.48 to 2.59", "Cu64": "Cl78 2.37, 9 Cu at 2.48 to 2.61", "Si65": "C70 1.89, C66 1.89, C74 1.90, Cu53 2.58, Cu56 2.59, Cu57 2.59", "Cl78": "Cu64 2.37, Cu59 2.38, Cu60 2.38"}, "bader_charges_e": {"Cu53": 0.0, "Cu56": 0.0, "Cu57": 0.0, "Cu59": 0.13, "Cu60": 0.13, "Cu64": 0.13, "Si65": 2.15, "Cl78": -0.57}, "work_function_eV": 4.42, "d_band_centres_from_the_fermi_level_eV": {"Cu53": -2.89, "Cu56": -2.86, "Cu57": -2.86, "Cu59": -2.78, "Cu60": -2.78, "Cu64": -2.78}, "dipole_e_Å": 0.26}, {"state": "the path's start", "is": "a minimum", "energy_eV": 0.0, "lengths_Å": {"Si65–Cl78": 4.4, "Si65–Cu53": 2.58, "Si65–Cu56": 2.6, "Si65–Cu57": 2.6, "Cl78–Cu59": 2.38, "Cl78–Cu60": 2.38, "Cl78–Cu64": 2.38}}, {"state": "saddle 1", "is": "a saddle", "energy_eV": 0.09, "lengths_Å": {"Si65–Cl78": 5.04, "Si65–Cu53": 2.65, "Si65–Cu56": 2.57, "Si65–Cu57": 2.57, "Cl78–Cu59": 2.31, "Cl78–Cu60": 2.99, "Cl78–Cu64": 2.31}, "angles_deg": {"Cu53–Si65–Cl78": 122, "Cu56–Si65–Cl78": 73, "Cu57–Si65–Cl78": 73, "Cu59–Cl78–Si65": 91, "Cu60–Cl78–Si65": 45, "Cu64–Cl78–Si65": 91}, "imaginary_wavenumber_per_cm": 63, "bonded_neighbours_Å": {"Cu53": "9 Cu at 2.47 to 2.55, Si65 2.65", "Cu56": "9 Cu at 2.47 to 2.55, Si65 2.57", "Cu57": "9 Cu at 2.47 to 2.55, Si65 2.57", "Cu59": "Cl78 2.31, 9 Cu at 2.48 to 2.62", "Cu60": "9 Cu at 2.47 to 2.56", "Cu64": "Cl78 2.31, 9 Cu at 2.48 to 2.62", "Si65": "C74 1.89, C66 1.89, C70 1.89, Cu56 2.57, Cu57 2.57, Cu53 2.65", "Cl78": "Cu59 2.31, Cu64 2.31"}, "bader_charges_e": {"Cu53": 0.01, "Cu56": -0.01, "Cu57": -0.01, "Cu59": 0.14, "Cu60": 0.05, "Cu64": 0.14, "Si65": 2.15, "Cl78": -0.57}, "work_function_eV": 4.47, "dipole_e_Å": 0.23}, {"state": "intermediate 1", "is": "a minimum", "energy_eV": 0.03, "lengths_Å": {"Si65–Cl78": 5.79, "Si65–Cu53": 2.61, "Si65–Cu56": 2.58, "Si65–Cu57": 2.58, "Cl78–Cu59": 2.38, "Cl78–Cu60": 3.51, "Cl78–Cu64": 2.38}, "other_bonds_since_the_reactants": "Cu63–Cl78 formed"}, {"state": "saddle 2", "is": "a saddle", "energy_eV": 1.44, "lengths_Å": {"Si65–Cl78": 2.46, "Si65–Cu53": 4.94, "Si65–Cu56": 3.75, "Si65–Cu57": 3.72, "Cl78–Cu59": 2.45, "Cl78–Cu60": 2.57, "Cl78–Cu64": 2.44}, "angles_deg": {"Cu53–Si65–Cl78": 114, "Cu56–Si65–Cl78": 91, "Cu57–Si65–Cl78": 92, "Cu59–Cl78–Si65": 125, "Cu60–Cl78–Si65": 74, "Cu64–Cl78–Si65": 124}, "imaginary_wavenumber_per_cm": 175, "bonded_neighbours_Å": {"Cu53": "9 Cu at 2.49 to 2.53", "Cu56": "9 Cu at 2.47 to 2.54", "Cu57": "9 Cu at 2.47 to 2.54", "Cu59": "Cl78 2.45, 9 Cu at 2.47 to 2.62", "Cu60": "9 Cu at 2.47 to 2.62, Cl78 2.57", "Cu64": "Cl78 2.44, 9 Cu at 2.47 to 2.62", "Si65": "C66 1.86, C70 1.86, C74 1.87, Cl78 2.46", "Cl78": "Cu64 2.44, Cu59 2.45, Cu60 2.57, Si65 2.46"}, "bader_charges_e": {"Cu53": -0.03, "Cu56": -0.02, "Cu57": -0.02, "Cu59": 0.09, "Cu60": 0.0, "Cu64": 0.09, "Si65": 2.65, "Cl78": -0.65}, "work_function_eV": 3.74, "dipole_e_Å": 0.59}, {"state": "the path's end", "is": "a minimum", "energy_eV": 0.47, "lengths_Å": {"Si65–Cl78": 2.12, "Si65–Cu53": 5.27, "Si65–Cu56": 4.69, "Si65–Cu57": 4.15, "Cl78–Cu59": 3.51, "Cl78–Cu60": 2.66, "Cl78–Cu64": 3.61}, "bonded_neighbours_Å": {"Cu53": "9 Cu at 2.50 to 2.52", "Cu56": "9 Cu at 2.49 to 2.53", "Cu57": "9 Cu at 2.48 to 2.53", "Cu59": "9 Cu at 2.49 to 2.54", "Cu60": "9 Cu at 2.53 to 2.54, Cl78 2.66", "Cu64": "9 Cu at 2.49 to 2.54", "Si65": "C66 1.85, C74 1.85, C70 1.86, Cl78 2.12", "Cl78": "Si65 2.12, Cu60 2.66"}, "bader_charges_e": {"Cu53": -0.03, "Cu56": -0.03, "Cu57": -0.03, "Cu59": -0.02, "Cu60": 0.08, "Cu64": -0.02, "Si65": 2.94, "Cl78": -0.79}, "work_function_eV": 3.79, "dipole_e_Å": 0.56}, {"state": "the surface after the step", "is": "a minimum", "bonded_neighbours_Å": {"Cu53": "9 Cu at 2.50 to 2.52", "Cu56": "9 Cu at 2.50 to 2.52", "Cu57": "9 Cu at 2.50 to 2.52", "Cu59": "9 Cu at 2.50 to 2.52", "Cu60": "9 Cu at 2.50 to 2.52", "Cu64": "9 Cu at 2.50 to 2.52"}, "bader_charges_e": {"Cu53": -0.03, "Cu56": -0.03, "Cu57": -0.03, "Cu59": -0.03, "Cu60": -0.03, "Cu64": -0.03}, "work_function_eV": 4.93, "dipole_e_Å": 0.0}, {"state": "the leaving gas", "is": "a molecule of SiC₃H₉Cl", "lengths_Å": {"Si65–Cl78": 2.08}, "bonded_neighbours_Å": {"Si65": "C74 1.86, C70 1.86, C66 1.86, Cl78 2.08", "Cl78": "Si65 2.08"}, "bader_charges_e": {"Si65": 2.96, "Cl78": -0.81}, "homo_lumo_gap_eV": {"r²SCAN+rVV10": 7.08}}]}, "structures": {"about": "Positions in Å of the reacting groups and the atoms that hold them, with the vacuum along +z. The slab is periodic in its plane, so two bonded atoms may be printed a cell apart. The minima and saddles are r²SCAN+rVV10's.", "the path's start": "Cu53 2.53 5.81 12.19; Cu56 3.75 3.67 12.19; Cu57 5.00 5.82 12.19; Cu59 7.54 1.41 12.19; Cu60 6.26 3.65 12.16; Cu64 8.85 3.66 12.19; Si65 3.75 5.11 14.36; C66 5.24 5.98 15.13; H67 5.12 5.90 16.21; H68 6.20 5.51 14.87; H69 5.29 7.04 14.87; C70 3.74 3.37 15.13; H71 4.61 2.78 14.86; H72 3.75 3.53 16.21; H73 2.84 2.81 14.88; C74 2.25 5.97 15.12; H75 2.19 7.03 14.86; H76 1.30 5.50 14.86; H77 2.38 5.90 16.21; Cl78 7.54 2.91 14.02", "saddle 1": "Cu53 2.54 5.80 12.20; Cu56 3.78 3.66 12.20; Cu57 5.01 5.80 12.20; Cu59 7.52 1.41 12.19; Cu60 6.28 3.64 12.11; Cu64 8.83 3.68 12.19; Si65 3.86 5.04 14.36; C66 5.37 5.89 15.12; H67 5.25 5.82 16.21; H68 6.31 5.40 14.86; H69 5.45 6.95 14.86; C70 3.87 3.30 15.12; H71 4.76 2.73 14.86; H72 3.87 3.45 16.21; H73 2.99 2.71 14.86; C74 2.37 5.90 15.14; H75 2.31 6.96 14.89; H76 1.42 5.43 14.89; H77 2.50 5.82 16.23; Cl78 8.21 2.53 14.09", "saddle 2": "Cu53 2.50 5.82 12.11; Cu56 3.76 3.63 12.13; Cu57 5.03 5.83 12.13; Cu59 7.54 1.41 12.15; Cu60 6.23 3.67 12.24; Cu64 8.84 3.66 12.15; Si65 5.83 3.95 15.24; C66 7.03 5.13 16.04; H67 6.51 5.69 16.82; H68 7.89 4.62 16.47; H69 7.39 5.85 15.30; C70 5.46 2.36 16.14; H71 6.35 1.90 16.57; H72 4.73 2.56 16.93; H73 5.00 1.64 15.45; C74 4.20 4.86 15.10; H75 4.27 5.82 14.59; H76 3.41 4.27 14.62; H77 3.91 5.04 16.15; Cl78 7.72 2.82 14.15", "the path's end": "Cu53 2.51 5.82 12.13; Cu56 3.76 3.64 12.13; Cu57 5.02 5.83 12.12; Cu59 7.56 1.44 12.12; Cu60 6.29 3.64 12.21; Cu64 8.82 3.64 12.13; Si65 5.88 4.98 16.09; C66 7.02 6.39 15.71; H67 6.77 7.26 16.32; H68 8.07 6.13 15.89; H69 6.94 6.69 14.66; C70 6.10 4.35 17.82; H71 7.13 4.05 18.00; H72 5.83 5.12 18.55; H73 5.46 3.48 18.00; C74 4.11 5.36 15.69; H75 4.02 5.76 14.67; H76 3.48 4.47 15.75; H77 3.72 6.11 16.38; Cl78 6.46 3.36 14.85"}, "run_times": ["search for the lowest product with the learned potential PET-MAD and D3(BJ), 2 runs (78 atoms): 126 to 363 s each on 16 vCPUs (AMD EPYC).", "first guesses at the step's saddles with the learned potential PET-MAD and D3(BJ), 2 runs (78 atoms): 401 to 417 s each on 16 vCPUs (AMD EPYC).", "relaxations with a learned potential, and not DFT, 2 runs (64 to 78 atoms): 2 to 39 s each on one shared H100.", "checks of the proposed structures with the learned potential PET-MAD and D3(BJ), 3 runs (78 atoms): 16 to 68 s each on 8 vCPUs (AMD EPYC, Intel Xeon).", "r²SCAN+rVV10 relaxation in our DFT code, with the learned potential PET-MAD choosing the steps, 9 runs (64 to 78 atoms): 60 to 324 s each on 16 vCPUs (AMD EPYC, Intel Xeon).", "r²SCAN+rVV10 single point in our DFT code, with a search for lower electronic states, 14 runs (64 to 78 atoms): 388 to 1,169 s each on 16 vCPUs (AMD EPYC, Intel Xeon).", "r²SCAN+rVV10 relaxation of a molecule in our DFT code, with the learned potential PET-MAD choosing the steps, 3 runs (14 atoms): 22 to 106 s each on 8 vCPUs (AMD EPYC, Intel Xeon).", "r²SCAN+rVV10 single point of a molecule in our DFT code, with a search for lower electronic states, 3 runs (14 atoms): 30 to 46 s each on 8 vCPUs (AMD EPYC).", "search for the step's paths with the learned potential PET-MAD and D3(BJ) (78 atoms): 1,202 s on 16 vCPUs (AMD EPYC).", "searches for saddles and their ends with a learned potential, and not DFT, 3 runs (78 atoms): 8 to 34 s each on one shared H100.", "turning groups about their bonds, with no energies: 3 s on 4 vCPUs (AMD EPYC).", "r²SCAN+rVV10 search for saddles and their ends in our DFT code, with the learned potential PET-MAD choosing the steps (78 atoms): 10,143 s on 16 vCPUs (AMD EPYC).", "rev-vdW-DF2 single point of a molecule in our DFT code, with a search for lower electronic states (14 atoms): 32 s on 8 vCPUs (AMD EPYC).", "RPBE single point of a molecule in our DFT code, with a search for lower electronic states (14 atoms): 9 s on 8 vCPUs (AMD EPYC).", "rev-vdW-DF2 single point in our DFT code, with a search for lower electronic states (78 atoms): 420 s on 16 vCPUs (AMD EPYC).", "RPBE single point in our DFT code, with a search for lower electronic states (78 atoms): 355 s on 16 vCPUs (AMD EPYC).", "rev-vdW-DF2 single points on 4 structures in our DFT code, with a search for lower electronic states (78 atoms): 1,790 s on 16 vCPUs (AMD EPYC).", "RPBE single points on 4 structures in our DFT code, with a search for lower electronic states (78 atoms): 1,406 s on 16 vCPUs (AMD EPYC).", "r²SCAN+rVV10 force constants by finite differences in our DFT code, 5 runs (64 to 78 atoms): 1,286 to 5,603 s each on 16 vCPUs (AMD EPYC).", "r²SCAN+rVV10 force constants by finite differences in our DFT code (14 atoms): 255 s on 8 vCPUs (AMD EPYC)."]}